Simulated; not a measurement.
{"formula": "CaYAlO4", "space_group": "I4mm", "property": "piezoelectric response", "method": {"name": "r²SCAN, from the Berry phases and stresses of strained cells, the Born charges and the vibrations at Γ, at 0 K", "program": "dft", "known_error": "In our tests of r²SCAN on three crystals like wurtzite, d₃₃ was 2 to 20% from the measured one, and a soft crystal's coefficients, or those whose electrons' and atoms' parts largely cancel, can be much further off."}, "notes": ["The coefficients are the independent ones of one domain, in Voigt's notation, with x along a and y in the plane of a and b. e is for a held strain, and d for a free crystal. Both change sign in the inverted crystal.", "The remaining notes are on the crystal's structure and ground state.", "The gap in r²SCAN is typically 20 to 30% too narrow, by our tests."], "values": {"largest_longitudinal_e_C_per_m2": 1.12, "largest_longitudinal_d_pC_per_N": 5.0, "largest_shear_d_pC_per_N": 5.9, "size_of_hydrostatic_d_pC_per_N": 0.7, "largest_longitudinal_g_mV_m_per_N": 34.3, "largest_thickness_coupling_k2_percent": 2.6, "largest_shear_thickness_coupling_k2_percent": 1.9, "largest_clamped_film_e31f_C_per_m2": 0.67, "largest_harvesting_figure_GPa": 3.1, "e_C_per_m2": {"e15": 0.24, "e31": 0.25, "e33": -1.12}, "d_pC_per_N": {"d15": 1.9, "d31": 2.2, "d33": -5.0}, "elastic_constants_GPa": {"C11": 321, "C12": 82.6, "C13": 124, "C33": 329, "C44": 125, "C66": 122}}, "structure": {"cell": {"a": 3.639, "c": 11.803}, "sites": [["Ca", "2a", 0, 0, 0], ["Y", "2a", 0, 0, 0.2847], ["Al", "2a", 0, 0, 0.6378], ["O", "2a", 0, 0, 0.4735], ["O", "2a", 0, 0, 0.8108], ["O", "4b", 0, 0.5, 0.1487]], "relaxed_in": "r²SCAN", "starting_structure": "a calculated one from the Materials Project"}, "ground_state": {"method": "r²SCAN", "program": "dft", "energy_above_hull_meV_per_atom": 16, "magnetic_order": "none"}, "notes_on_the_results": {"notes": ["The longitudinal e is largest in size along c, at −1.12 C/m². Of that, −0.08 comes from the electrons with the atoms held, and −1.04 from the atoms' shifts, to which the vibration at 366 cm⁻¹ (56% Al and 41% O, by kinetic energy) gives −0.87.", "A plate's most nearly longitudinal thickness vibration has a coupling k² of up to 2.6%, with the plate's normal along c. Along it, the static permittivity with the cell held is 15.7, and the stiffness against stretching is 329 GPa. A shear thickness vibration's k² is up to 1.9%, with the normal along (x, y, z) = (0.51, 0.00, 0.86). Its motion is along (x, y, z) = (0.85, 0.00, −0.53), with an e of 0.59 C/m² in size and a stiffness at zero field of 106 GPa. The static permittivity along that normal is 18.8.", "In a film that its substrate holds in the plane, the transverse coefficient e₃₁,f, which is the charge on its faces for a stretch in the plane, is up to 0.67 C/m² in size, with the film's normal along c. With that normal, e₃₁,f is +0.67 C/m² for any stretch in the plane. Of the +0.67, +0.08 comes from the electrons with the atoms held, and +0.59 from the atoms' shifts, to which the vibration at 366 cm⁻¹ (56% Al and 41% O, by kinetic energy) gives +0.80. The harvesting figure e₃₁,f²/ε is up to 3.1 GPa, with the normal along c, where the film's relative permittivity is 16.1.", "In size, the largest longitudinal d is 5.0 pC/N, along c. The largest voltage coefficient g of a plate with electrodes on its faces, which is d over the free crystal's permittivity, both along its normal, is 34.3 mV m/N, along c. The largest shear coefficient of any cut is 5.9 pC/N in size, with the field along any direction 33° from c, and the shear in a plane that contains the field. The hydrostatic coefficient, which is the polarisation that an equal pressure on all sides gives, is 0.7 pC/N in size. For a field along the polar axis, in whichever sense gives the larger result, the least of the three principal strain coefficients is −2.2 pC/N."]}, "run_times": {"this_property": ["r²SCAN DFPT Γ-point phonons, permittivity and Born charges with their ground state (7 atoms, 147 k-points, further k-points of its own for the field's response): 22 s on 4 vCPUs (AMD EPYC).", "r²SCAN single point with Berry-phase polarisation, 5 runs (7 atoms, 7×7×7 k-mesh): 8 to 23 s each on 4 vCPUs, summing to 74 s.", "Together these used 6.4 vCPU-minutes."]}}